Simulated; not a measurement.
{"formula": "AgSc(CO3)2", "space_group": "C2/c", "property": "orbital make-up of the electronic states", "method": {"name": "r²SCAN, with Löwdin's projections of the states", "program": "our DFT code", "known_error": "In our tests on 61 crystals, our DFT code and VASP agreed within 0.05 eV on a centre and 1 point on a share nine times in ten, but another choice of orbitals often changes a share by 10 to 60% of itself, and typically moves a centre by 0.1 eV, or by 0.3 for an early metal's d and 0.7 for a metal's p."}, "notes": ["Our DFT code projects the states on free atoms' orbitals, made orthogonal by Löwdin's method, and our own script averages over energy, so counts and shares are approximate.", "A shell's centre is the mean energy of the middle 80% of its filled states, over all its element's atoms, and its marks are the means around their 10% and 90% points. Its count includes its share of the bonds, so a formally empty shell has one too.", "What a shell has below the lowest energy that is counted, as in the 2s bands of N, O and F, is left out, so its count can be short.", "Energies are from the valence-band top, and states are counted down to −12 eV. A shell may have gaps between its marks, so its centre is a mean and needn't be a level. Weight in a distant band can pull a mark far out, and the centre too.", "The shares of the highest filled and the lowest empty state are means over any states that are degenerate with them. Those within 0.3 eV can differ, since a flatter band nearby can outweigh that state.", "The rest of the states lies in shells that aren't named, such as most elements' outer s, or in no orbital, as between the atoms. Most metals' empty p shells aren't projected on, so their neighbours' counts and shares take in part of that weight.", "The d shell of Sc is wide enough to take in part of the neighbours' states, so its weight in the filled states can be too high.", "The remaining notes are on the crystal's structure and ground state.", "r²SCAN puts Cu's and Ag's filled d levels too high, so such a compound's gap is typically 0.8 to 1.5 eV too narrow, and can close."], "caution": "The crystal's structure or ground state is in some doubt; see the notes after the results.", "values": {"filled_shells": {"Ag 4d": {"electrons_per_atom": 9.9, "centre_eV": -1.54, "lower_mark_eV": -2.9, "upper_mark_eV": -0.5}, "Sc 3d": {"electrons_per_atom": 1.1, "centre_eV": -4.36, "lower_mark_eV": -8.2, "upper_mark_eV": -1.3}, "C 2p": {"electrons_per_atom": 1.4, "centre_eV": -6.75, "lower_mark_eV": -7.6, "upper_mark_eV": -5.6}, "O 2p": {"electrons_per_atom": 4.8, "centre_eV": -3.95, "lower_mark_eV": -8.0, "upper_mark_eV": -1.2}}, "shares_within_0.3_eV_of_the_valence_band_top_percent": {"Ag 4d": 54, "O 2p": 35, "Sc 3d": 2, "the rest": 8}, "shares_within_0.3_eV_of_the_conduction_band_bottom_percent": {"Sc 3d": 71, "C 2p": 13, "O 2p": 6, "Ag 4d": 1, "the rest": 10}, "shares_of_the_highest_filled_state_percent": {"Ag 4d": 52, "O 2p": 40, "Sc 3d": 2, "the rest": 6}, "shares_of_the_lowest_empty_state_percent": {"Sc 3d": 77, "C 2p": 16, "O 2p": 4, "the rest": 2}}, "structure": {"cell": {"a": 9.02, "b": 8.055, "c": 6.825, "beta": 117.05}, "sites": [["Ag", "4e", 0, 0.0725, 0.25], ["Sc", "4e", 0, 0.5793, 0.25], ["C", "8f", 0.2346, 0.357, 0.2672], ["O", "8f", 0.0846, 0.3755, 0.1069], ["O", "8f", 0.1589, 0.2325, 0.7514], ["O", "8f", 0.2388, 0.0584, 0.5602]], "relaxed_in": "r²SCAN", "starting_structure": "a calculated one from the Alexandria database"}, "ground_state": {"method": "r²SCAN", "program": "our DFT code", "energy_above_hull_meV_per_atom": 34, "magnetic_order": "none"}, "notes_on_the_results": {"notes": ["The remaining notes are on the crystal's structure and ground state.", "The crystal lies 34 meV per atom above another structure of this formula, one from our own calculations in space group R-3."]}, "run_times": {"this_property": ["Our DFT code, r²SCAN single point with density of states (20 atoms, 100 k-points, 900-point k-mesh for the density of states): 37 s on 16 vCPUs (AMD EPYC)."]}}